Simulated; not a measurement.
{"subject": "A step of wet etching: the Si–Si bond of SiH(OH)₂–SiH₃, attacked in water by F⁻, with 3 further water molecules", "context": "The cluster is a free molecule that stands for one site of silicon, with no lattice to hold it. The etchant is met in ammonium fluoride and buffered HF. Clusters and etchants are crossed systematically, so this needn't be a workable etch, and one step's rate isn't a film's etch rate.", "cluster_smiles": "O[SiH:1](O)[SiH3:2]", "etchant_smiles": "[F-:3]", "numbered_atoms": "1 is the centre, 2 leaves it, and 3 or an atom like it attacks. Protons on N, O, S and halogens are free to move, so the names are of the starting forms.", "total_charge": -1, "method": {"search": "A learned potential (OrbMol-v2), with a correction for the solvent that we fitted to DFT, searched at random for the complexes, intermediates and saddles, with protons passing directly or by way of the other molecules. It kept only paths on which the named etchant breaks the named bond, though a water may bind the centre too, and which leave the cluster's other bonds whole. So an attack by another of the molecules, on another bond or on a capping group may be faster. Most of that search ran on a quicker network that we taught to copy the potential, which then refined the lowest. All structures are closed shells, so no path by way of radicals, or of the solid's own electrons and holes, was searched.", "structures_and_vibrations": "B3LYP-D4 in PySCF, in a C-PCM continuum of water with SMD's radii (but at least 2 Å for metals), then converged the lowest candidates, followed each saddle downhill to both its ends by relaxations in short steps, and gave the vibrations, by differences of its forces. Its basis is def2-SVP on H to F, and def2-TZVP on heavier atoms without the main groups' f functions, with diffuse functions on N, chalcogens and halogens. Every structure, vibration and energy here is from DFT or beyond. ", "energies": "Final energies are single points by PySCF, in the def2-TZVPD basis with density fitting, in SMD's continuum of water at 25 °C, with SMD18's radii for Br and I and at least 2 Å for each metal. Elements past Kr have def2's scalar-relativistic core potentials, and there is no other relativity, no spin–orbit coupling and no counterpoise correction. The second continuum is C-PCM, with 1.2 times the van der Waals radii (1.32 Å for H, and at least 2.4 Å for metals) and no surface tensions. The values in a vacuum are on the same structures. There most ions with two or more negative charges don't bind their last electrons, which only the basis holds in. CCSD(T) is a composite estimate of its basis limit in a vacuum, with ωB97M-V's solvation energy added: Hartree–Fock in quadruple zeta, MP2's correlation extrapolated from triple and quadruple zeta (both by PySCF), and Psi4's DLPNO-CCSD(T) less its local MP2 in triple zeta, with its normal cut-offs, but for a tight one on pairs and looser ones on triples. The bases are jun-cc-pV(n+d)Z for H, B to F and Al to Cl, cc-pwCVnZ for the d block, and aug-cc-pwCVnZ less its highest diffuse shell for the heavier p block, with core potentials from Cu on. The d block's outer cores and the heavier p block's d shells are correlated, and other cores are frozen. On 14 small reactions of ours, the local approximation was 0.014 eV (0.6% of their mean size) from canonical CCSD(T) on average, and at most 0.04 eV (3%), and bound every complex a little too weakly.", "charges_and_bond_orders": "Charges, Wiberg's bond orders (both in intrinsic atomic orbitals) and frontier levels are ωB97M-V's in SMD. Atoms are numbered by their lines in that point's own structure, and angles are in degrees.", "free_energies": "A free energy adds to each method's energy the zero-point and thermal terms of a rigid rotor and harmonic oscillator, with Grimme's free-rotor entropy for soft modes, at 1 mol/L. Each state is the lowest arrangement that was found for it, with no symmetry number or entropy of conformers, so values are for one bond. Changes of conformer and of hydrogen bonds, the moves of protons away from an intermediate's centre or within the reactants' and products' complexes, and a metal's uptake of water are all taken to be fast.", "barriers_and_rates": "The barrier is the largest rise in free energy along the path, from the separate reactants, their complex, or any intermediate that is reached before that rise's top. B3LYP-D4, with estimated thermal terms, judges which minima off the path are so reached. But where such a minimum seemed deep enough to raise the barrier, and its way in lay within about 30 kJ/mol of that top, ωB97M-V at 25 °C settles it for all methods. Every method's barrier is along the path that is lowest by ωB97M-V, which needn't be its own lowest. Rates are Eyring's, with no tunnelling or recrossing. The continuum is that of pure water at 25 °C at every temperature, which is a rough stand-in for a hot or concentrated bath, and its own entropy is counted in the energy. Bringing molecules together costs a gas's entropy here, so a barrier from the separate reactants probably grows too fast with temperature, by roughly 15 kJ/mol in 100 K, and these rates give no reliable activation energy."}, "known_errors": "These calculations missed their check against measurements, in every method. On 31 measured rates of molecules in water, ωB97M-V's barriers are 13 kJ/mol (17%) off on average, which is over a hundredfold in rate. It orders 49 of 53 clearly different pairs of molecules' rates rightly, but its differences are about as far off as the measured ones are large. Against 19 etch rates of Si, Ge and their compounds, each taken as one site's barrier, it's 27 kJ/mol (30%) off, and orders only 16 of 21 clear pairs rightly, so it doesn't predict selectivities. Its 22 activation energies are 30 kJ/mol (51%) too low on average. No molecule tested an oxidation, fluoride's attack on Si, or any bond of Si or Ge but Si–O, and nothing tested HfO₂, ZrO₂, a low-k film or any III–V compound but AlN. For Si–Si and Si–H bonds, ωB97M-V's barriers are 4 kJ/mol (5%) off on average against five etch rates of silicon, in baths with no oxidant. In our own tests, three new searches in place of the one, with an earlier and less thorough way of following them up, moved 102 barriers by 4 kJ/mol (6%) on average, 13 of them by over 10, and by at most 26. Converging and vibrating the structures again in a triple-zeta basis on every atom moved 21 smaller cases' barriers by 1.2 kJ/mol (1.4%) on average, and by at most 4. The forces leave out the grid's response. Adding it, on a finer grid, moved 34 structures' free energies by 0.3 kJ/mol on average (0.4% of a typical barrier), and by at most 3.", "separate_reactants": {"about": "The zero of every level is the cluster alone at 1 mol/L, and the etchant together with its waters at 1 mol/L, each in the continuum.", "cluster": {"centre": "Si2", "centre's_charge": 1.24, "centre's_neighbours": [{"atoms": "Si2–Si4", "group": "SiH₃, which leaves", "length_ang": 2.342, "bond_order": 0.96, "charge": 0.35}, {"atoms": "Si2–O1", "group": "OH", "length_ang": 1.658, "bond_order": 0.75, "charge": -0.92, "hydrogen_bonds_accepted": 0, "angle_from_the_leaving_atom": 106}, {"atoms": "Si2–O3", "group": "OH", "length_ang": 1.658, "bond_order": 0.75, "charge": -0.92, "hydrogen_bonds_accepted": 0, "angle_from_the_leaving_atom": 106}, {"atoms": "Si2–H6", "group": "H", "length_ang": 1.486, "bond_order": 0.87, "charge": -0.21, "angle_from_the_leaving_atom": 115}], "highest_filled_eV": -10.141, "lowest_empty_eV": 0.832}, "etchant_with_its_waters": {"molecules": "F⁻ + 3 H₂O", "highest_filled_eV": -11.043, "imaginary_modes_counted_as_real_per_cm": ["44i"]}}, "mechanism": "associative: the centre takes a new group, and the bond breaks afterwards", "lowest_path_found": [{"point": "the reactants' complex", "molecules": "Si₂H₆O₂ + F⁻ + 3 H₂O", "free_energy_at_25_C_kJ_per_mol": {"ωB97M-V": 14.9, "PBE0-D3(BJ)": 8.2, "r²SCAN-D4": 2.9, "LC-ωPBE-D3(BJ)": 19.5, "CCSD(T)": 18.7, "ωB97M-V in C-PCM": 9.2}, "energy_without_thermal_terms_by_ωB97M-V_kJ_per_mol": -59.1, "centre": "Si2", "centre's_charge": 1.25, "centre's_neighbours": [{"atoms": "Si2–Si4", "group": "SiH₃, which leaves", "length_ang": 2.359, "bond_order": 0.9, "charge": 0.28}, {"atoms": "Si2–O1", "group": "OH", "length_ang": 1.649, "bond_order": 0.77, "charge": -0.94, "hydrogen_bonds_accepted": 0, "angle_from_the_leaving_atom": 110}, {"atoms": "Si2–O3", "group": "OH", "length_ang": 1.642, "bond_order": 0.79, "charge": -0.95, "hydrogen_bonds_accepted": 0, "angle_from_the_leaving_atom": 111}, {"atoms": "Si2–H10", "group": "H", "length_ang": 1.484, "bond_order": 0.89, "charge": -0.19, "angle_from_the_leaving_atom": 110}], "imaginary_modes_counted_as_real_per_cm": ["29i"]}, {"point": "saddle 1", "what": "Between the two ends of its descents, Si2–F5 forms.", "unstable_mode_per_cm": "61i", "that_mode_mostly_changes": ["Si2–F5"], "free_energy_at_25_C_kJ_per_mol": {"ωB97M-V": 33.7, "PBE0-D3(BJ)": 40.0, "r²SCAN-D4": 30.2, "LC-ωPBE-D3(BJ)": 44.4, "CCSD(T)": 42.0, "ωB97M-V in C-PCM": 31.3}, "energy_without_thermal_terms_by_ωB97M-V_kJ_per_mol": -41.4, "centre": "Si2", "centre's_charge": 1.25, "centre's_neighbours": [{"atoms": "Si2–Si4", "group": "SiH₃, which leaves", "length_ang": 2.338, "bond_order": 0.93, "charge": 0.32}, {"atoms": "Si2–O1", "group": "OH", "length_ang": 1.705, "bond_order": 0.66, "charge": -0.95, "hydrogen_bonds_accepted": 0, "angle_from_the_leaving_atom": 99}, {"atoms": "Si2–O3", "group": "OH", "length_ang": 1.665, "bond_order": 0.73, "charge": -0.94, "hydrogen_bonds_accepted": 0, "angle_from_the_leaving_atom": 118}, {"atoms": "Si2–F5", "group": "F", "length_ang": 2.256, "bond_order": 0.18, "charge": -0.67, "hydrogen_bonds_accepted": 2, "angle_from_the_leaving_atom": 75}, {"atoms": "Si2–H10", "group": "H", "length_ang": 1.484, "bond_order": 0.85, "charge": -0.23, "angle_from_the_leaving_atom": 120}]}, {"point": "intermediate 1", "what": "an adduct", "molecules": "Si₂H₆O₂F⁻ + 3 H₂O", "free_energy_at_25_C_kJ_per_mol": {"ωB97M-V": 27.9, "PBE0-D3(BJ)": 32.3, "r²SCAN-D4": 26.3, "LC-ωPBE-D3(BJ)": 36.3, "CCSD(T)": 32.4, "ωB97M-V in C-PCM": 21.6}, "energy_without_thermal_terms_by_ωB97M-V_kJ_per_mol": -47.6, "centre": "Si2", "centre's_charge": 1.29, "centre's_neighbours": [{"atoms": "Si2–Si4", "group": "SiH₃, which leaves", "length_ang": 2.36, "bond_order": 0.89, "charge": 0.26}, {"atoms": "Si2–O1", "group": "OH", "length_ang": 1.712, "bond_order": 0.65, "charge": -0.88, "hydrogen_bonds_accepted": 1, "angle_from_the_leaving_atom": 119}, {"atoms": "Si2–O3", "group": "OH", "length_ang": 1.799, "bond_order": 0.54, "charge": -0.91, "hydrogen_bonds_accepted": 1, "angle_from_the_leaving_atom": 91}, {"atoms": "Si2–F5", "group": "F", "length_ang": 1.771, "bond_order": 0.42, "charge": -0.68, "hydrogen_bonds_accepted": 0, "angle_from_the_leaving_atom": 87}, {"atoms": "Si2–H10", "group": "H", "length_ang": 1.493, "bond_order": 0.85, "charge": -0.23, "angle_from_the_leaving_atom": 124}]}, {"point": "saddle 2", "what": "Between the two ends of its descents, Si2–Si4 breaks and H9 moves from O1 to Si4.", "unstable_mode_per_cm": "89i", "that_mode_mostly_changes": ["Si4–H9", "Si2–Si4"], "free_energy_at_25_C_kJ_per_mol": {"ωB97M-V": 41.2, "PBE0-D3(BJ)": 48.3, "r²SCAN-D4": 44.0, "LC-ωPBE-D3(BJ)": 68.0, "CCSD(T)": 44.9, "ωB97M-V in C-PCM": 31.4}, "energy_without_thermal_terms_by_ωB97M-V_kJ_per_mol": -18.1, "centre": "Si2", "centre's_charge": 1.69, "centre's_neighbours": [{"atoms": "Si2–Si4", "group": "SiH₃, which leaves", "length_ang": 3.343, "bond_order": 0.17, "charge": -0.3}, {"atoms": "Si2–O1", "group": "OH", "length_ang": 1.648, "bond_order": 0.72, "charge": -0.89, "hydrogen_bonds_accepted": 1, "angle_from_the_leaving_atom": 78}, {"atoms": "Si2–O3", "group": "OH", "length_ang": 1.646, "bond_order": 0.73, "charge": -0.89, "hydrogen_bonds_accepted": 1, "angle_from_the_leaving_atom": 82}, {"atoms": "Si2–F5", "group": "F", "length_ang": 1.625, "bond_order": 0.6, "charge": -0.6, "hydrogen_bonds_accepted": 0, "angle_from_the_leaving_atom": 178}, {"atoms": "Si2–H10", "group": "H", "length_ang": 1.465, "bond_order": 0.84, "charge": -0.21, "angle_from_the_leaving_atom": 75}], "other_changing_bonds": [{"atoms": "Si4–H9", "length_ang": 2.662, "bond_order": 0.06}], "other_imaginary_modes_counted_as_real_per_cm": ["38i"]}, {"point": "the products' complex", "molecules": "SiH₂O₂F⁻ + SiH₄ + 3 H₂O", "free_energy_at_25_C_kJ_per_mol": {"ωB97M-V": -90.5, "PBE0-D3(BJ)": -73.2, "r²SCAN-D4": -91.1, "LC-ωPBE-D3(BJ)": -72.3, "CCSD(T)": -87.1, "ωB97M-V in C-PCM": -94.3}, "energy_without_thermal_terms_by_ωB97M-V_kJ_per_mol": -150.3, "centre": "Si2", "centre's_charge": 1.67, "centre's_neighbours": [{"atoms": "Si2–Si4", "group": "SiH₄, which leaves", "length_ang": 4.064, "bond_order": 0, "charge": 0.57}, {"atoms": "Si2–O1", "group": "O", "length_ang": 1.58, "bond_order": 0.99, "charge": -1.08, "hydrogen_bonds_accepted": 2}, {"atoms": "Si2–O3", "group": "OH", "length_ang": 1.645, "bond_order": 0.75, "charge": -0.95, "hydrogen_bonds_accepted": 0}, {"atoms": "Si2–F5", "group": "F", "length_ang": 1.649, "bond_order": 0.56, "charge": -0.62, "hydrogen_bonds_accepted": 0}, {"atoms": "Si2–H10", "group": "H", "length_ang": 1.478, "bond_order": 0.82, "charge": -0.25}]}], "barrier": {"at_25_C_kJ_per_mol": {"ωB97M-V": 41.2, "PBE0-D3(BJ)": 48.3, "r²SCAN-D4": 44.0, "LC-ωPBE-D3(BJ)": 68.0, "CCSD(T)": 44.9, "ωB97M-V in C-PCM": 31.4}, "range_over_the_methods_kJ_per_mol": 36.6, "that_range_as_percent_of_ωB97M-V's_barrier": 89, "by_ωB97M-V_it_runs": "from the separate reactants to saddle 2", "its_parts_by_ωB97M-V_kJ_per_mol": {"energy_in_a_vacuum": -101.8, "the_continuum": 83.7, "zero_point_energy": 7.1, "thermal_enthalpy": -0.8, "minus_T_times_entropy": 53.1}, "the_same_rise_by_the_structures'_B3LYP-D4_kJ_per_mol": 65.6}, "rates": [{"celsius": 25, "barrier_by_ωB97M-V_kJ_per_mol": 41.2, "log10_of_the_rate_per_second_with_1_mol_per_L_of_etchant": {"ωB97M-V": 5.6, "PBE0-D3(BJ)": 4.3, "r²SCAN-D4": 5.1, "LC-ωPBE-D3(BJ)": 0.9, "CCSD(T)": 4.9, "ωB97M-V in C-PCM": 7.3}, "log10_of_the_dilute_rate_constant_from_the_separate_reactants_by_ωB97M-V_L_per_mol_s": 5.6}, {"celsius": 80, "barrier_by_ωB97M-V_kJ_per_mol": 51.1, "log10_of_the_rate_per_second_with_1_mol_per_L_of_etchant": {"ωB97M-V": 5.3, "PBE0-D3(BJ)": 4.3, "r²SCAN-D4": 4.9, "LC-ωPBE-D3(BJ)": 1.3, "CCSD(T)": 4.8, "ωB97M-V in C-PCM": 6.6}}], "another_path": {"mechanism": "associative: the centre takes a new group, and the bond breaks afterwards", "points": ["the reactants' complex", "saddle 1", "intermediate 1", {"point": "saddle 3", "what": "Between the two ends of its descents, Si2–Si4 breaks.", "unstable_mode_per_cm": "142i", "that_mode_mostly_changes": ["Si2–Si4"], "free_energy_at_25_C_kJ_per_mol": {"ωB97M-V": 42.5, "PBE0-D3(BJ)": 46.0, "r²SCAN-D4": 41.3, "LC-ωPBE-D3(BJ)": 66.8, "CCSD(T)": 50.0, "ωB97M-V in C-PCM": 31.8}, "energy_without_thermal_terms_by_ωB97M-V_kJ_per_mol": -24.6, "centre": "Si2", "centre's_charge": 1.61, "centre's_neighbours": [{"atoms": "Si2–Si4", "group": "SiH₃, which leaves", "length_ang": 3.06, "bond_order": 0.32, "charge": -0.21}, {"atoms": "Si2–O1", "group": "OH", "length_ang": 1.669, "bond_order": 0.69, "charge": -0.89, "hydrogen_bonds_accepted": 1, "angle_from_the_leaving_atom": 85}, {"atoms": "Si2–O3", "group": "OH", "length_ang": 1.636, "bond_order": 0.78, "charge": -0.93, "hydrogen_bonds_accepted": 0, "angle_from_the_leaving_atom": 87}, {"atoms": "Si2–F5", "group": "F", "length_ang": 1.659, "bond_order": 0.54, "charge": -0.63, "hydrogen_bonds_accepted": 0, "angle_from_the_leaving_atom": 174}, {"atoms": "Si2–H10", "group": "H", "length_ang": 1.469, "bond_order": 0.83, "charge": -0.22, "angle_from_the_leaving_atom": 77}], "other_imaginary_modes_counted_as_real_per_cm": ["16i"]}, {"point": "intermediate 2", "what": "an intermediate with the bond broken and a new group on the centre", "molecules": "SiH₃O₂F + SiH₃⁻ + 3 H₂O", "free_energy_at_25_C_kJ_per_mol": {"ωB97M-V": 20.7, "PBE0-D3(BJ)": 22.9, "r²SCAN-D4": 13.3, "LC-ωPBE-D3(BJ)": 45.9, "CCSD(T)": 27.4, "ωB97M-V in C-PCM": 9.7}, "energy_without_thermal_terms_by_ωB97M-V_kJ_per_mol": -43.9, "centre": "Si2", "centre's_charge": 1.73, "centre's_neighbours": [{"atoms": "Si2–Si4", "group": "SiH₃, which leaves", "length_ang": 4.208, "bond_order": 0, "charge": -0.23}, {"atoms": "Si2–O1", "group": "OH", "length_ang": 1.627, "bond_order": 0.78, "charge": -0.93, "hydrogen_bonds_accepted": 1, "angle_from_the_leaving_atom": 42}, {"atoms": "Si2–O3", "group": "OH", "length_ang": 1.619, "bond_order": 0.82, "charge": -0.94, "hydrogen_bonds_accepted": 0, "angle_from_the_leaving_atom": 75}, {"atoms": "Si2–F5", "group": "F", "length_ang": 1.626, "bond_order": 0.6, "charge": -0.6, "hydrogen_bonds_accepted": 0, "angle_from_the_leaving_atom": 136}, {"atoms": "Si2–H10", "group": "H", "length_ang": 1.468, "bond_order": 0.85, "charge": -0.22, "angle_from_the_leaving_atom": 115}]}, {"point": "saddle 4", "what": "Between the two ends of its descents, H9 moves from O1 to Si4.", "unstable_mode_per_cm": "722i", "that_mode_mostly_changes": ["Si4–H9", "O1–H9"], "free_energy_at_25_C_kJ_per_mol": {"ωB97M-V": 16.5, "PBE0-D3(BJ)": 16.2, "r²SCAN-D4": 3.4, "LC-ωPBE-D3(BJ)": 38.8, "CCSD(T)": 24.2, "ωB97M-V in C-PCM": 6.4}, "energy_without_thermal_terms_by_ωB97M-V_kJ_per_mol": -37.5, "note": "By ωB97M-V, with the thermal terms, it lies under a neighbouring minimum, and so is no barrier from that side.", "centre": "Si2", "centre's_charge": 1.71, "centre's_neighbours": [{"atoms": "Si2–Si4", "group": "SiH₃, which leaves", "length_ang": 4.149, "bond_order": 0, "charge": -0.1}, {"atoms": "Si2–O1", "group": "OH", "length_ang": 1.614, "bond_order": 0.83, "charge": -0.97, "hydrogen_bonds_accepted": 1, "angle_from_the_leaving_atom": 40}, {"atoms": "Si2–O3", "group": "OH", "length_ang": 1.627, "bond_order": 0.8, "charge": -0.94, "hydrogen_bonds_accepted": 0, "angle_from_the_leaving_atom": 77}, {"atoms": "Si2–F5", "group": "F", "length_ang": 1.633, "bond_order": 0.59, "charge": -0.61, "hydrogen_bonds_accepted": 0, "angle_from_the_leaving_atom": 133}, {"atoms": "Si2–H10", "group": "H", "length_ang": 1.471, "bond_order": 0.84, "charge": -0.23, "angle_from_the_leaving_atom": 118}], "other_changing_bonds": [{"atoms": "O1–H9", "length_ang": 1.15, "bond_order": 0.47}, {"atoms": "Si4–H9", "length_ang": 1.939, "bond_order": 0.44}]}, "the products' complex"], "barrier_at_25_C_kJ_per_mol": {"ωB97M-V": 42.5, "PBE0-D3(BJ)": 46.0, "r²SCAN-D4": 41.3, "LC-ωPBE-D3(BJ)": 66.8, "CCSD(T)": 50.0, "ωB97M-V in C-PCM": 31.8}}, "net_reaction": {"about": "That bond's reaction with the neutral reagent, between separate molecules in the continuum with no explicit water, each at 1 mol/L but for water, which is pure. Against eight measured equilibria, ωB97M-V's net reactions are 28 kJ/mol (109%) too favourable for the four in which HF replaces a borate's OH, and 6 (47%) off on average for the rest. Against the NBS tables (Wagman et al., J. Phys. Chem. Ref. Data 11, Suppl. 2, 1982), ωB97M-V in SMD hydrates a lone HF 14 kJ/mol (43%) too weakly, and a water 4 kJ/mol (16%) too strongly, which by itself makes the side with HF too high.", "smiles": "F + O[SiH](O)[SiH3] >> O[SiH](O)F + [SiH4]", "free_energy_at_25_C_kJ_per_mol": {"ωB97M-V": -168.2, "PBE0-D3(BJ)": -146.7, "r²SCAN-D4": -164.7, "LC-ωPBE-D3(BJ)": -153.0, "CCSD(T)": -164.0, "ωB97M-V in C-PCM": -169.7}, "energy_without_thermal_terms_by_ωB97M-V_kJ_per_mol": -161.4}, "starts_in_the_search": 9064, "series": ["Si–SiH₃, with H or OH on the centre, in which what changes is the number of OH groups on the centre", "SiH(OH)₂–SiH₃ with each etchant"], "structures_ang": {"the separate cluster": ["O -0.580 -1.739 -0.447", "Si -0.658 -0.163 0.062", "O -0.784 -0.036 1.710", "Si 1.394 0.815 -0.506", "H -1.400 -2.255 -0.507", "H -1.851 0.473 -0.554", "H -1.647 -0.178 2.130", "H 1.439 2.221 -0.027", "H 2.509 0.057 0.121", "H 1.578 0.806 -1.981"], "the reactants' complex": ["O 1.582 -1.119 0.972", "Si 1.308 -1.467 -0.616", "O 1.369 -0.151 -1.597", "Si -0.738 -2.614 -0.865", "F -0.245 1.763 -1.260", "O 1.151 2.802 0.683", "O -2.109 1.031 0.394", "O 0.028 0.722 2.146", "H 0.973 -0.474 1.434", "H 2.435 -2.341 -1.028", "H 0.698 0.598 -1.479", "H -0.730 -3.885 -0.088", "H -0.986 -2.961 -2.293", "H -1.899 -1.810 -0.392", "H 0.487 1.518 1.787", "H 0.813 3.688 0.881", "H -1.441 1.293 -0.301", "H -2.491 0.199 0.078", "H -0.820 0.724 1.640", "H 0.616 2.484 -0.097"], "saddle 1": ["O 0.952 -2.299 2.087", "Si 0.488 -1.313 0.776", "O -0.581 -0.300 1.551", "Si 2.586 -0.461 0.195", "F 0.127 -0.064 -1.068", "O -2.363 -0.268 -1.782", "O 0.068 2.529 -0.897", "O -2.289 1.610 0.327", "H 0.184 1.542 -0.977", "H -0.179 -2.288 -0.122", "H -1.109 0.349 1.037", "H 2.583 1.028 0.181", "H 3.012 -0.923 -1.155", "H 3.673 -0.868 1.137", "H -1.392 -0.271 -1.559", "H -2.688 -1.138 -1.507", "H 0.241 -2.806 2.508", "H 0.758 2.812 -0.278", "H -1.542 2.127 -0.048", "H -2.530 1.001 -0.405"], "intermediate 1": ["O -0.147 1.395 -1.121", "Si -0.269 1.587 0.576", "O -1.839 0.715 0.680", "Si 0.770 0.004 1.984", "F 1.293 2.420 0.528", "O -1.898 -1.751 -0.375", "O 1.990 -0.100 -1.928", "O 0.723 -2.474 -1.044", "H -0.894 0.900 -1.487", "H -0.890 2.859 1.052", "H -2.604 1.245 0.411", "H 2.109 -0.411 1.473", "H 0.002 -1.249 2.240", "H 1.025 0.608 3.328", "H -2.442 -1.700 -1.175", "H -1.915 -0.829 0.008", "H 2.732 0.114 -1.343", "H 1.263 0.509 -1.645", "H 1.181 -1.660 -1.345", "H -0.190 -2.183 -0.818"], "saddle 2": ["O -1.151 -0.026 -0.741", "Si -0.984 -0.494 0.830", "O 0.263 0.182 1.664", "Si -2.259 2.579 1.151", "F -0.419 -2.006 0.637", "O 0.582 -0.872 -2.737", "O 2.524 -2.161 -1.282", "O 2.948 -0.571 0.980", "H -1.460 0.906 -0.759", "H -2.225 -0.665 1.590", "H 0.169 1.137 1.825", "H -3.772 2.422 1.266", "H -1.996 2.938 2.612", "H -2.248 4.003 0.603", "H 0.082 -1.478 -3.305", "H -0.069 -0.559 -2.068", "H 1.841 -1.716 -1.843", "H 3.316 -2.202 -1.839", "H 2.048 -0.292 1.240", "H 2.809 -1.125 0.178"], "the products' complex": ["O -0.995 0.805 0.730", "Si -2.044 -0.158 0.046", "O -1.633 -0.745 -1.435", "Si 1.654 -1.782 0.488", "F -3.470 0.635 -0.195", "O 0.198 0.696 -2.840", "O 0.899 2.019 -0.579", "O -0.211 0.583 3.246", "H 2.022 -0.714 1.449", "H -2.457 -1.325 0.854", "H 1.743 1.707 -0.221", "H 2.681 -2.854 0.542", "H 1.603 -1.228 -0.884", "H 0.337 -2.353 0.854", "H -0.212 1.332 -3.446", "H 0.534 1.242 -2.079", "H -0.987 -0.226 -1.983", "H 0.185 1.547 -0.037", "H -0.511 0.649 2.291", "H 0.663 0.170 3.198"], "saddle 3": ["O -1.175 -1.162 -1.027", "Si -0.719 -1.832 0.432", "O 0.709 -1.370 1.083", "Si -1.910 0.715 1.641", "F -0.226 -3.284 -0.201", "O 1.503 1.198 1.240", "O 2.181 1.490 -1.386", "O 0.878 -0.483 -2.773", "H -1.593 -0.297 -0.867", "H -1.752 -2.343 1.342", "H 0.941 -0.410 1.187", "H -1.970 0.326 3.111", "H -1.172 2.045 1.812", "H -3.317 1.281 1.510", "H 1.733 1.363 0.290", "H 0.686 1.704 1.392", "H 1.715 0.786 -1.906", "H 1.901 2.326 -1.787", "H 0.147 -0.793 -2.190", "H 1.441 -1.262 -2.904"], "intermediate 2": ["O -0.991 -1.242 -0.539", "Si 0.060 -2.236 0.206", "O 0.782 -1.591 1.505", "Si -2.318 1.088 1.209", "F 1.176 -2.578 -0.926", "O 1.345 0.987 1.438", "O 0.004 0.349 -2.572", "O 2.166 1.248 -1.154", "H -1.488 -0.509 0.024", "H -0.513 -3.532 0.587", "H 1.016 -0.612 1.507", "H -1.240 2.043 1.734", "H -3.279 2.158 0.708", "H -2.987 0.819 2.551", "H 1.642 1.126 0.502", "H 0.470 1.415 1.492", "H -0.391 -0.270 -1.914", "H 0.226 -0.203 -3.337", "H 2.897 0.630 -1.302", "H 1.425 0.909 -1.717"], "saddle 4": ["O 1.432 0.921 -0.063", "Si 1.830 0.103 -1.397", "O 1.309 -1.437 -1.430", "Si 0.654 -0.573 2.524", "F 1.150 0.903 -2.648", "O -0.853 2.409 -0.250", "O -1.113 -1.903 -0.429", "O -2.448 0.370 -1.140", "H 1.179 0.367 0.912", "H 3.269 0.091 -1.698", "H -1.627 -1.091 -0.676", "H -0.468 -1.586 2.325", "H 1.653 -1.470 3.229", "H 0.086 0.169 3.718", "H 0.007 1.929 -0.150", "H -1.095 2.682 0.648", "H 0.398 -1.646 -1.065", "H -0.984 -1.828 0.533", "H -2.484 0.455 -2.105", "H -1.895 1.135 -0.837"]}, "run_times": ["search by a learned potential (OrbMol-v2) plus a model of solvation, 2 runs (10 to 20 atoms): 170 to 1,196 s each on 16 vCPUs (AMD EPYC, Intel Xeon).", "convergence of saddles, with the descents to their ends, by B3LYP-D4 in C-PCM water, in PySCF, 4 runs (20 atoms): 300 to 1,017 s each on 8 vCPUs (AMD EPYC, Intel Xeon).", "relaxation of the lowest candidates by B3LYP-D4 in C-PCM water, in PySCF, 4 runs (20 atoms): 193 to 525 s each on 8 vCPUs (AMD EPYC).", "vibrations by B3LYP-D4 in C-PCM water, in PySCF, 8 runs (20 atoms): 253 to 394 s each on 16 vCPUs (AMD EPYC, Intel Xeon).", "search by a learned potential (OrbMol-v2) plus a model of solvation, 4 runs (2 to 10 atoms): 11 to 215 s each on 4 vCPUs (AMD EPYC).", "relaxation of the lowest candidates by B3LYP-D4 in C-PCM water, in PySCF, 5 runs (2 to 10 atoms): 12 to 149 s each on 4 vCPUs (AMD EPYC, Intel Xeon).", "vibrations by B3LYP-D4 in C-PCM water, in PySCF, 5 runs (2 to 10 atoms): 7 to 141 s each on 4 vCPUs (AMD EPYC, Intel Xeon).", "def2-TZVPD single points in PySCF, in four functionals in SMD water, and in ωB97M-V also in C-PCM and a vacuum, 13 runs (2 to 20 atoms): 11 to 381 s each on 4 vCPUs (AMD EPYC, Intel Xeon)."]}